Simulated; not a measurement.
{"formula": "Ba2YRhO6", "space_group": "Fm-3m", "property": "magnetic ground state among collinear orders", "method": {"name": "r²SCAN", "program": "dft", "known_error": "On oxides and halides that come out as metals without a U in our tests, it told rightly whether a magnet has a net moment or is an antiferromagnet in 25 of 44, and gave moments to 32 of 38 that have no magnetic order. Its competing phases and elements may have used one too. Put on one zero, their energies agreed within 0.13 meV per atom in nine of ten, but about one magnetic run in fifty ended in another state."}, "notes": ["The moments are spins alone, and a site's is that within a sphere whose radius is about 0.4 of its atom's shortest bond. That holds only a third to three quarters of a 4d or 5d ion's spin.", "Without a U, r²SCAN can turn an insulating oxide or halide with moments into a metal.", "r²SCAN can give a metal moments that are too large, or that the real one lacks, and can choose the wrong order."], "caution": "Some of these results are doubtful; see the notes after them.", "values": {"magnetic_order": "ferromagnetic", "kind_of_order_is_decided_in_this_method": true, "net_moment_μB_per_formula_unit": 2.0, "magnetisation_T": 0.16, "site_moments_μB": {"Rh": 0.93, "O": 0.13}, "spin_polarisation_at_fermi_level_percent": -100, "whole_band_gap_of_the_insulating_spin_eV": 2.95, "list_of_orders": [{"order": "parallel spins", "energy_meV_per_magnetic_atom": 0}, {"order": "spins opposed in 1/4 of the Rh–Rh pairs at 5.89 Å", "energy_meV_per_magnetic_atom": 15.4}, {"order": "spins opposed in half of the Rh–Rh pairs at 5.89 Å", "energy_meV_per_magnetic_atom": 44}, {"order": "spins opposed in 2/3 of the Rh–Rh pairs at 5.89 Å", "energy_meV_per_magnetic_atom": 95}]}, "structure": {"cell": {"a": 8.334}, "sites": [["Ba", "8c", 0.25, 0.25, 0.25], ["Y", "4a", 0, 0, 0], ["Rh", "4b", 0.5, 0.5, 0.5], ["O", "24e", 0.2652, 0, 0]], "relaxed_in": "r²SCAN", "starting_structure": "a calculated one from the Alexandria database"}, "ground_state": {"method": "r²SCAN", "program": "dft", "energy_above_hull_meV_per_atom": 0}, "notes_on_the_results": {"notes": ["By their coarse meshes of k-points, the list's energies can be several meV off.", "The polarisation is averaged over about 0.1 eV, and is negative since it favours the minority spin.", "This is the lowest state found from nine collinear starts. The list's distances and energies, per Rh, are from rougher runs with fewer k-points, on the structure relaxed from parallel spins. With the two compared states relaxed and with the full k-points, the best other state of short period (spins opposed in half of the pairs at 5.89 Å) lies 45 meV per Rh higher. An order that turns over less often, as with two layers up and two down, or unevenly, as with one spin in four, lies closer to parallel spins, at +21 meV per Rh with the full k-points, but isn't counted as the best other state. The list leaves out the state without moments, which lies at +302.", "The Rh ions lie on a symmetry axis and, by a rough count from the net moment, may have their d level partly filled. Uniform strains that split it led to no clearly lower state, but no run started from a Jahn–Teller distortion that alternates from ion to ion. So r²SCAN could have missed a gap that needs such a distortion, or an order of the orbitals or charges.", "It is a half-metal, with its gap in the majority spin.", "The ground state leaves out spin–orbit coupling, which is strong on Rh, and can change or remove the moments, and with them the order and any gap."]}}